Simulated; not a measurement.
{"formula": "Fe2CoPdPt4", "space_group": "P4mm", "property": "relaxed structure and formation energy", "method": {"name": "r²SCAN", "program": "our DFT code", "known_error": "On magnetic metals in our tests, it missed measured formation enthalpies by 0.08 eV per atom and volumes by 2% on average. Its competing phases and elements may have used any of our builds. Put on one zero, their energies agreed within 0.13 meV per atom in nine of ten, but about one magnetic run in fifty ended in another state."}, "notes": ["A learned potential took the relaxation's first steps, and DFT finished it. No distortion of lower symmetry was looked for, except any that an order of spins or orbitals brings, so the crystal may be unstable against one.", "The values with spin–orbit coupling rest on a further run, with no atom moved and the spins started along c. All the others leave it out. In our tests on six compounds, our DFT code and VASP differed by 0.01 eV per atom on average in the coupling's effect on the formation energy.", "The hull is built from a list of measured and predicted phases of these elements, in the same method. Most of those were relaxed by a learned potential and then loosely by DFT, which in a few left the potential's cell as it was.", "In our tests the cohesive energies of 22 transition metals missed by 0.4 eV per atom on average, and a compound carries its elements' errors in proportion.", "The states at the Fermi level are averaged over about 0.1 eV.", "A label such as Fe1 counts that element's sites, in the structure's order.", "Our list of phases has no other structure of this formula, so none was compared.", "r²SCAN puts the magnetic metals Cr, Fe and Co too low in energy beside many of their compounds, so one that has been made can seem unstable, most of all where that element is among its competing phases. In our tests, the formation energies of CoSb, Co₂P, Zr₂Co, HfCo₂, FeGe, FeSi and Cr₃Si lay about 0.1 to 0.2 eV per atom above measured ones, but those of Pt's alloys with Cr or Fe (CrPt₃, FePt, FePt₃ and Fe₃Pt) lay about as far below.", "r²SCAN can give a metal moments that are too large, or that the real one lacks, and can choose the wrong order."], "caution": "Some of these results are doubtful; see the notes after them.", "structure": {"cell": {"a": 2.724, "c": 15.159}, "sites": [["Fe", "1a", 0, 0, 0], ["Fe", "1a", 0, 0, 0.2468], ["Co", "1a", 0, 0, 0.4913], ["Pd", "1a", 0, 0, 0.7438], ["Pt", "1b", 0.5, 0.5, 0.1238], ["Pt", "1b", 0.5, 0.5, 0.3699], ["Pt", "1b", 0.5, 0.5, 0.6078], ["Pt", "1b", 0.5, 0.5, 0.8806]], "relaxed_in": "r²SCAN", "before_relaxation": {"source": "a calculated one, made by putting other elements into a structure from the Materials Project or the Crystallography Open Database and relaxing it with the learned potential PET-OMat", "space_group": "P4mm", "cell": {"a": 2.732, "c": 15.243}, "sites": [["Fe", "1a", 0, 0, 0], ["Fe", "1a", 0, 0, 0.2468], ["Co", "1a", 0, 0, 0.4914], ["Pd", "1a", 0, 0, 0.7432], ["Pt", "1b", 0.5, 0.5, 0.1238], ["Pt", "1b", 0.5, 0.5, 0.3695], ["Pt", "1b", 0.5, 0.5, 0.6068], ["Pt", "1b", 0.5, 0.5, 0.8806]]}}, "values": {"formation_energy_eV_per_atom": -0.24, "energy_above_hull_meV_per_atom": 37, "cohesive_energy_eV_per_atom": 5.35, "band_gap_eV": 0.0, "states_at_fermi_level_per_eV_per_atom": 0.74, "unenhanced_sommerfeld_coefficient_mJ_per_K2_per_mol_of_atoms": 1.74, "density_g_per_cm3": 15.61, "volume_Å3_per_atom": 14.06, "magnetic_order": "ferromagnetic", "kind_of_order_is_decided_in_this_method": false, "net_moment_μB_per_formula_unit": 10.15, "formation_energy_with_spin_orbit_eV_per_atom": -0.227, "band_gap_with_spin_orbit_eV": 0.0, "states_at_fermi_level_with_spin_orbit_per_eV_per_atom": 0.74, "dimensions_of_bonding": 3, "is_polar": true, "nearest_neighbours_Å": {"Co–Pt": 2.61, "Fe–Pt": 2.64, "Pd–Pd": 2.72}, "neighbours": {"Fe1 and Fe2": "8 Pt at 2.64 to 2.69 Å and 4 Fe at 2.72 Å [cuboctahedron]", "Co": "8 Pt (4 at 2.61 and 4 at 2.66 Å) and 4 Co at 2.72 Å [cuboctahedron]", "Pd": "4 Pd at 2.72 Å and 8 Pt (4 at 2.82 and 4 at 2.83 Å) [cuboctahedron]", "Pt1": "8 Fe (4 at 2.68 and 4 at 2.69 Å) and 4 Pt at 2.72 Å [cuboctahedron]", "Pt2": "4 Co at 2.66 Å, 4 Fe at 2.68 Å and 4 Pt at 2.72 Å [cuboctahedron]", "Pt3": "4 Co at 2.61 Å, 4 Pt at 2.72 Å and 4 Pd at 2.82 Å [cuboctahedron]", "Pt4": "4 Fe at 2.64 Å, 4 Pt at 2.72 Å and 4 Pd at 2.83 Å [cuboctahedron]"}, "shortest_distances_of_other_pairs_Å": {"Fe–Co": 3.71, "Co–Pd": 3.83, "Fe–Pd": 3.88}, "lowest_mixture_of_other_formulas": [{"formula": "FeCoPt2", "space_group": "P4/mmm", "share_of_atoms": 0.5, "formation_energy_eV_per_atom": -0.293, "structure_is_from": "OQMD"}, {"formula": "FePdPt2", "space_group": "P4/mmm", "share_of_atoms": 0.5, "formation_energy_eV_per_atom": -0.261, "structure_is_by_analogy": true}], "energy_above_that_mixture_meV_per_atom": 37}, "notes_on_the_results": {"notes": ["The formation energy is relative to ferromagnetic bcc Fe, ferromagnetic fcc Co (lower in r²SCAN than its usual form), fcc Pd (ferromagnetic in r²SCAN, unlike the real metal; the moments lower that metal by about 10 meV per Pd atom) and fcc Pt.", "The magnetic order is undecided, since the lowest states are too close to rank with confidence."]}, "run_times": {"relaxation_and_ground_state": ["Our DFT code, r²SCAN single point, 19 runs: from 16 s (8 atoms, 72 k-points, spin-polarised) to 3.9 min (16 atoms, 392 k-points, spin-polarised) on 4 vCPUs, summing to 23 min.", "Our DFT code, r²SCAN single point, 9 runs (16 atoms, spin-polarised): from 27 s to 46 s (both of those: 200 k-points, light settings) on 16 vCPUs, summing to 5.6 min.", "Our DFT code, r²SCAN relaxation (8 atoms, 392 k-points, spin-polarised, 4 steps): 77 s on 4 vCPUs (Intel Xeon Platinum 8259CL).", "Our DFT code, r²SCAN relaxation, 2 runs (spin-polarised): 39 s (8 atoms, 784 k-points, 4 steps) and 46 s (16 atoms, 200 k-points, 5 steps) on 16 vCPUs.", "Our DFT code, r²SCAN single point, 3 runs (spin-polarised, light settings): from 56 s (8 atoms, 392 k-points) to 8.5 min (16 atoms, 196 k-points) on 4 vCPUs, summing to 11 min.", "Our DFT code, r²SCAN single point with band energies (8 atoms, 784 k-points, bands at 198 k-points, spin-polarised): 1.7 min on 4 vCPUs (AMD EPYC).", "Our DFT code, r²SCAN single point with density of states (8 atoms, 162 k-points, 1,296-point k-mesh for the density of states, spin-polarised): 53 s on 4 vCPUs (Intel Xeon 6975P-C).", "Our DFT code, r²SCAN+SOC single point with density of states (8 atoms, 162 k-points, 1,296-point k-mesh for the density of states): 5.5 min on 4 vCPUs (Intel Xeon 6975P-C).", "Together these used 4.7 vCPU-hours."]}}